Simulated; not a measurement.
{"formula": "TlGaMo2O8", "space_group": "P-3m1", "property": "refractive index and optical absorption", "method": {"name": "r²SCAN by independent particles, moved to HSE06's gap, without excitons, local fields, phonons or spin–orbit coupling", "program": "dft", "known_error": "In our tests on 54 crystals with direct gaps over 1.2 eV, it missed the refractive index measured below the gap by 3% on average, while Abbe numbers were about a quarter too high, and absorption near the edge was often only half the measured."}, "notes": ["If p, d or f levels of Tl form a band edge, spin–orbit coupling mixes them, which can brighten a weak or forbidden transition, though not one that parity forbids.", "The onsets share the error of HSE06's gap. In our tests on 35 oxides of early transition metals to which it gave over 4 eV, HSE06's gap was always wider than the measured one, mostly an edge of absorption, by 1.0 eV on average.", "Coordinates of k are in the reciprocal axes of the conventional cell.", "The remaining notes are on the crystal's structure and ground state.", "In a wide-gap oxide of Ti, V, Nb, Ta, Mo or W, the gap in r²SCAN is typically 0 to 15% below the measured edge of absorption, by our tests."], "structure": {"cell": {"a": 5.651, "c": 7.361}, "sites": [["Tl", "1a", 0, 0, 0], ["Ga", "1b", 0, 0, 0.5], ["Mo", "2d", "1/3", "2/3", 0.2677], ["O", "2d", "1/3", "2/3", 0.0338], ["O", "6i", 0.1606, 0.8394, 0.3426]], "relaxed_in": "r²SCAN", "starting_structure": "a calculated one from the Open Quantum Materials Database"}, "values": {"refractive_index_at_long_wavelengths": 1.95, "electronic_permittivity": 3.81, "refractive_index_at_589_nm": 2.0, "refractive_index_at_589_nm_by_polarisation": {"across c": 1.99, "along c": 2.02}, "birefringence_at_long_wavelengths": 0.03, "birefringence_at_589_nm": 0.029, "abbe_number": 27, "onset_of_direct_absorption_at_1_per_μm_eV": 5.35, "onset_above_band_gap_eV": 0.08, "onset_of_direct_absorption_at_10_per_μm_eV": 5.43, "direct_absorption_at_589_nm_per_μm": 0, "efficiency_of_an_ideal_solar_cell_0.5_μm_thick_by_direct_absorption_percent": 0.0}, "ground_state": {"method": "r²SCAN", "program": "dft", "energy_above_hull_meV_per_atom": 6, "magnetic_order": "none"}, "notes_on_the_results": {"notes": ["Every transition is moved up by 0.84 eV, which makes the least direct gap 5.35 eV, as in HSE06. The band gap in HSE06 is 5.26 eV, and without phonons nothing is absorbed between the two.", "The transition across r²SCAN's least direct gap, at a point near k = (0.46, 0.08, 0.5), is weak: its Kane energy 2|p|²/m is 0.23 eV, as a mean over polarisations (0.35 across c and 0.01 along c). The first transition at that point whose mean Kane energy is 1 eV or more lies 1.14 eV higher. But absorption is strong just above that gap, so the transition across the least direct gap doesn't describe the edge.", "The polarisations' onsets lie close together: their spread, from where one reaches 1 per μm to where all do, is 0.06 eV.", "Up to 12 eV, the mean ε₂, smoothed by 0.1 eV, has peaks of 6.2 at 5.8 eV, 4.1 at 7.0 eV, 7.1 at 8.7 eV and 3.9 at 10.9 eV."]}, "run_times": {"this_property": ["HSE06 single point with band energies (12 atoms, 36 k-points, bands at 4 k-points): 14 s on 16 vCPUs (AMD EPYC).", "r²SCAN single point with independent-particle optics (12 atoms, 100 k-points, 103 bands, k·p interpolation between the k-points): 44 s on 4 vCPUs (Intel Xeon).", "r²SCAN single point with independent-particle optics (12 atoms, 100 k-points, 1 k-point for the optics, 36 empty bands): 15 s on 4 vCPUs (Intel Xeon).", "Together these used 7.7 vCPU-minutes."]}}